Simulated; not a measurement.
{"formula": "Ba2ThTiS6", "space_group": "C2/m", "property": "refractive index and optical absorption", "method": {"name": "r²SCAN+rVV10 by independent particles, moved to HSE06's gap, without excitons, local fields, phonons or spin–orbit coupling", "program": "dft", "known_error": "In our tests on 54 crystals with direct gaps over 1.2 eV, it missed the refractive index measured below the gap by 3% on average, while Abbe numbers were about a quarter too high, and absorption near the edge was often only half the measured."}, "notes": ["The onsets share the error of HSE06's gap. In our tests on 150 semiconductors to which it gave 1 to 4 eV, HSE06 missed the measured gap by 0.3 eV on average, and was up to about 1 eV too narrow in ionic ones.", "Coordinates of k are in the reciprocal axes of the conventional cell."], "caution": "Some of these results are doubtful; see the notes after them.", "values": {"refractive_index_at_long_wavelengths": 2.72, "electronic_permittivity": 7.4, "refractive_index_at_589_nm": 3.44, "refractive_index_at_589_nm_by_polarisation": {"nearly perpendicular to the ab plane": 3.33, "at 6° from a": 3.44, "along b": 3.53}, "birefringence_at_long_wavelengths": 0.006, "birefringence_at_589_nm": 0.198, "abbe_number": null, "onset_of_direct_absorption_at_1_per_μm_eV": 1.99, "onset_above_band_gap_eV": 0.28, "onset_of_direct_absorption_at_10_per_μm_eV": 2.26, "direct_absorption_at_589_nm_per_μm": 2.9, "efficiency_of_an_ideal_solar_cell_0.5_μm_thick_by_direct_absorption_percent": 21.2}, "structure": {"cell": {"a": 12.291, "b": 7.092, "c": 7.274, "beta": 125.22}, "sites": [["Ba", "4i", 0.2457, 0, 0.7373], ["Th", "2a", 0, 0, 0], ["Ti", "2d", 0, 0.5, 0.5], ["S", "4i", 0.2659, 0, 0.1895], ["S", "8j", 0.0417, 0.262, 0.3082]], "relaxed_in": "r²SCAN+rVV10", "starting_structure": "a calculated one from the Alexandria database"}, "ground_state": {"method": "r²SCAN+rVV10", "program": "dft", "energy_above_hull_meV_per_atom": 81, "magnetic_order": "none"}, "notes_on_the_results": {"notes": ["Every transition is moved up by 0.62 eV, which makes the least direct gap 1.71 eV, as in HSE06. That is also its band gap, to within 0.02 eV.", "The transition across r²SCAN+rVV10's least direct gap, at the zone-boundary point k = (1, 0, 0), is forbidden or nearly so: its Kane energy 2|p|²/m is under 0.01 eV. The first transition at that point whose mean Kane energy is 1 eV or more lies 1.66 eV higher.", "Some polarisation reaches 1 per μm at 1.89 eV, and at 2.06 eV all of them do, a spread of 0.16 eV. The first polarisation lies along b and the last at 48° from c, 90° apart.", "Up to 9 eV, the mean ε₂, smoothed by 0.1 eV, has peaks of 8.2 at 2.9 eV, 8.4 at 5.1 eV and 6.1 at 7.2 eV.", "Light of 589 nm lies above the direct gap, so the index there is the real part of a complex one, which we haven't tested and which can change fast with the wavelength. The mean index rises by 0.1446 from 656 to 486 nm, for an Abbe number of 16.9, which doesn't count, since the crystal absorbs at or near those wavelengths.", "Sunlight (AM1.5G) offers 22.4 mA/cm² above the band gap of 1.70 eV, of which a film 500 nm thick on a mirror, with no reflection at its front, absorbs 16.5. With only the radiative loss of a perfect absorber with that gap, a film's efficiency would be 21.2%.", "The remaining notes are on the crystal's structure and ground state.", "At its size, the gap in r²SCAN+rVV10 is typically 20 to 40% too narrow, by our tests, and can be under half the real one."]}, "run_times": {"this_property": ["HSE06 single point with band energies (10 atoms, 4×4×4 k-mesh, bands at 1 k-point): 22 s on 16 vCPUs (Intel Xeon).", "r²SCAN+rVV10 single point with independent-particle optics (10 atoms, 4×4×4 k-mesh, 115 bands, k·p interpolation between the k-points): 1.8 min on 4 vCPUs (Intel Xeon).", "r²SCAN+rVV10 single point with independent-particle optics (10 atoms, 4×4×4 k-mesh, 1 k-point for the optics, 43 empty bands): 56 s on 4 vCPUs (Intel Xeon).", "Together these used 17 vCPU-minutes."]}}